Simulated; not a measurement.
{"formula": "BaSrMgSbAs", "space_group": "Cmc2_1", "property": "Raman spectrum", "method": {"name": "harmonic modes at Γ, from force constants by displacements in r²SCAN+rVV10, and Born charges and Raman tensors by perturbation theory in r²SCAN, with Placzek's formula for a powder's areas at 532 nm and 300 K, off resonance", "program": "The DFT code, with our own scripts for the modes, their symmetries and their areas", "known_error": "In our tests on 40 insulators, half of 110 measured Raman lines were met within 1.4%, and nine in ten within 7%; the line of largest area was the one that is measured strongest in 8 of 10 crystals (whose spectra we took from memory), and no efficiency was set against a measured one."}, "notes": ["Strongest means of largest area. Widths aren't calculated, and a narrow line may stand taller.", "Only a few kinds of bond are examined in naming a mode's motion, so it may also stretch others.", "Stability away from Γ wasn't calculated.", "The values leave out spin–orbit coupling.", "The remaining notes are on the crystal's structure and ground state.", "Without spin–orbit coupling, a narrow gap in r²SCAN+rVV10 of a compound of Sb, Te, Hg or Tl can be too wide as well as too narrow."], "caution": "Some of these results are doubtful; see the notes after them.", "structure": {"cell": {"a": 4.587, "b": 16.967, "c": 8.522}, "sites": [["Ba", "4a", 0, 0.0499, 0], ["Sr", "4a", 0, 0.2108, 0.3582], ["Mg", "4a", 0, 0.4008, 0.1473], ["Sb", "4a", 0, 0.4358, 0.8065], ["As", "4a", 0, 0.1755, 0.7173]], "relaxed_in": "r²SCAN+rVV10", "starting_structure": "a calculated one from the Open Quantum Materials Database"}, "values": {"lines_allowed_by_symmetry": 27, "strongest_line_cm-1": 124, "strongest_line_percent_of_area": 21, "strongest_line_efficiency_1e-9_per_cm_per_sr": 900, "total_efficiency_1e-9_per_cm_per_sr": 4200, "lines": [{"frequency_cm-1": 45, "symmetry": "A1", "area_percent_of_strongest": null, "kinetic_energy_and_motion": "Ba 40%, Sb 33%"}, {"frequency_cm-1": 70, "symmetry": "B2", "area_percent_of_strongest": 7, "kinetic_energy_and_motion": "Ba 34%, Sr 27%, As 17%"}, {"frequency_cm-1": 72, "symmetry": "A2", "area_percent_of_strongest": 13, "kinetic_energy_and_motion": "Sr 59%, Sb 19%"}, {"frequency_cm-1": 77, "symmetry": "B1", "area_percent_of_strongest": "<1", "kinetic_energy_and_motion": "Sr 44%, Ba 34%"}, {"frequency_cm-1": 86, "symmetry": "A1", "area_percent_of_strongest": 83, "kinetic_energy_and_motion": "Sr 39%, As 30%, Ba 20%"}, {"frequency_cm-1": 87, "symmetry": "A2", "area_percent_of_strongest": 14, "kinetic_energy_and_motion": "Ba 88%"}, {"frequency_cm-1": 88, "symmetry": "A1", "area_percent_of_strongest": 51, "kinetic_energy_and_motion": "Ba 47%, Sr 36%"}, {"frequency_cm-1": 93, "symmetry": "B2", "area_percent_of_strongest": "<1", "kinetic_energy_and_motion": "Ba 48%, As 30%"}, {"frequency_cm-1": 100, "symmetry": "A2", "area_percent_of_strongest": "<1", "kinetic_energy_and_motion": "As 60%, Sb 21%"}, {"frequency_cm-1": 109, "symmetry": "B1", "area_percent_of_strongest": 4, "kinetic_energy_and_motion": "As 43%, Sb 25%, Sr 19%"}, {"frequency_cm-1": 109, "symmetry": "A2", "area_percent_of_strongest": 6, "kinetic_energy_and_motion": "Sb 59%, Sr 31%"}, {"frequency_cm-1": 114, "symmetry": "B2", "area_percent_of_strongest": 12, "kinetic_energy_and_motion": "Sr 48%, Sb 45%"}, {"frequency_cm-1": 114, "symmetry": "A1", "area_percent_of_strongest": 55, "kinetic_energy_and_motion": "Sb 64%, Ba 16%"}, {"frequency_cm-1": 117, "symmetry": "B2", "area_percent_of_strongest": 3, "kinetic_energy_and_motion": "Sb 46%, Sr 27%, Ba 20%"}, {"frequency_cm-1": 121, "symmetry": "A1", "area_percent_of_strongest": 19, "kinetic_energy_and_motion": "Sr 45%, Sb 23%, As 17%"}, {"frequency_cm-1": 123, "symmetry": "B1", "area_percent_of_strongest": 13, "kinetic_energy_and_motion": "Sb 40%, Ba 31%, Sr 17%"}, {"frequency_cm-1": 124, "symmetry": "A1", "area_percent_of_strongest": 100, "kinetic_energy_and_motion": "As 35%, Ba 25%, Sb 23%"}, {"frequency_cm-1": 126, "symmetry": "B2", "area_percent_of_strongest": 14, "kinetic_energy_and_motion": "Ba 43%, Sr 31%, Sb 24%"}, {"frequency_cm-1": 135, "symmetry": "B2", "area_percent_of_strongest": 8, "kinetic_energy_and_motion": "As 50%, Sb 26%, Sr 19%"}, {"frequency_cm-1": 148, "symmetry": "B2", "area_percent_of_strongest": 6, "kinetic_energy_and_motion": "As 74%"}, {"frequency_cm-1": 150, "symmetry": "A1", "area_percent_of_strongest": 5, "kinetic_energy_and_motion": "As 66%, Sr 24%"}, {"frequency_cm-1": 172, "symmetry": "A1", "area_percent_of_strongest": 6, "kinetic_energy_and_motion": "Mg 85%"}, {"frequency_cm-1": 200, "symmetry": "B2", "area_percent_of_strongest": 3, "kinetic_energy_and_motion": "Mg 84%"}, {"frequency_cm-1": 238, "symmetry": "B1", "area_percent_of_strongest": 3, "kinetic_energy_and_motion": "Mg 83%, As 16%; stretches Mg–As"}, {"frequency_cm-1": 239, "symmetry": "A2", "area_percent_of_strongest": 4, "kinetic_energy_and_motion": "Mg 84%, As 16%; stretches Mg–As"}, {"frequency_cm-1": 245, "symmetry": "B2", "area_percent_of_strongest": 9, "kinetic_energy_and_motion": "Mg 91%"}, {"frequency_cm-1": 250, "symmetry": "A1", "area_percent_of_strongest": 32, "kinetic_energy_and_motion": "Mg 88%"}], "optical_modes_by_where_symmetry_allows_them": {"Raman": "5A2", "Raman and infrared": "9A1 + 4B1 + 9B2"}, "mean_electronic_permittivity": 8.41}, "ground_state": {"method": "r²SCAN+rVV10", "program": "dft", "energy_above_hull_meV_per_atom": 50, "magnetic_order": "none"}, "notes_on_the_results": {"notes": ["Its lines under 50 cm⁻¹ aren't counted among the strongest, in the shares or in the efficiencies. They lie close to the laser's own line, and their areas go nearly as the inverse square of an unsure frequency. As calculated, and in percent of the strongest line above 50 cm⁻¹, the area is 19 at 45 cm⁻¹.", "The line at 86 cm⁻¹ is 83% as strong as the strongest, so a small error could make them change places.", "A spectrum might not resolve the strongest and the lines at 123.2 and 126.1 cm⁻¹. As one line, they would have an efficiency of 1144 × 10⁻⁹ per cm and steradian, but only vibrations that symmetry makes equal count as one line here.", "In the vibration at 124 cm⁻¹, with the largest move of an atom taken as 0.1 Å, the first-order changes of length include +0.02 Å for Mg–As (2.70 Å long), +0.01 to +0.11 Å for Mg–Sb (2.96 to 3.09 Å long, and changing most at 3.09), −0.09 to +0.04 Å for Sr–As (3.12 to 3.23 Å long, and changing most at 3.23), +0.09 Å for Ba–As (3.22 Å long), −0.02 Å for Sr–Sb (3.41 Å long) and −0.08 to +0.08 Å for Ba–Sb (3.43 to 3.48 Å long).", "With a least direct gap of only 1.06 eV in r²SCAN+rVV10, the Raman strengths are rough, and in our test a gap of 1.2 eV gave ZnO the wrong strongest line. They grow fast as a gap narrows, so any error in the gap shows in them, and a laser of 2.33 eV that is near the real gap, or above it, gives other strengths, by resonance.", "Polar modes are given at their transverse frequencies, with only the Raman area that is scattered within about 15 cm⁻¹ of those. Their longitudinal and oblique waves scatter at other frequencies, up to 261 cm⁻¹, and are left out of the lines, the total and the shares."]}, "run_times": {"this_property": ["r²SCAN+rVV10 finite-difference Γ-point phonons with their ground state (10 atoms, 80 k-points): 89 s on 16 vCPUs (AMD EPYC).", "r²SCAN DFPT permittivity and Born charges with their ground state (10 atoms, 80 k-points, further k-points of its own for the field's response): 59 s on 16 vCPUs (AMD EPYC).", "r²SCAN DFPT Raman tensors and χ⁽²⁾ with their ground state (10 atoms, 75 k-points, 600-point k-mesh for the density and further k-points of its own for the field's response): 7.7 min on 16 vCPUs (AMD EPYC).", "Together these used 2.7 vCPU-hours."]}}